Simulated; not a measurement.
{"material": "amorphous SiO₂/largely crystalline HfO₂ with an oxide layer of 75% Rb and 25% Nb", "family": "dipole layers between amorphous silica and largely crystalline hafnia", "design": {"dopant": "Nb", "codopant": "Rb", "share": 75}, "added_cations_1e14_per_cm2": {"Nb": 1.81, "Rb": 5.44}, "method": "Learned potentials made this structure. NEP89 quenched the two films, and PET-MAD relaxed them, and then, with every mass set to 25 u, melted the middle of the stack at 5000 K, held it at 3200 K for 4.5 ps, cooled it to 1400 K in 9 ps and then to 100 K, and relaxed it. r²SCAN at 500 eV (PAW, Γ point, dipole correction) then relaxed it for up to 12 steps, towards 0.12 eV/Å. Atoms tagged 0 stayed where the potentials put them, and those tagged 2 moved as one body. The undoped stacks' and crystalline oxides' values were calculated beforehand in the DFT code, with the same PAW files. A threshold shift is the vacuum step of a blank, which is the same stack with a layer of HfO₂, less this stack's.", "check_against_measurements": "This method missed its check: for six elements, differences between mean shifts were 0.32 V off, where 0.25 was allowed and predicting no change gives 0.44. That supports a large change's direction, and not its size. The other quantities are unchecked. No measured shift was compared for Nb. No measured shift was compared for Rb.", "limits": "There is no silicon channel, gate metal or fixed charge, and the layer was put at the interface by hand. The potentials have no explicit long-range electrostatics. PET-MAD's energies favour large dipoles more than r²SCAN's do, so it probably exaggerates differences between layers. The slab's free faces can set its gap. The melt's height is fixed by an assumed volume for each oxide, which the added thickness mostly repeats.", "note": "This is one small glass. Its step scatters from glass to glass by 0.6 to 1.2 V, depending on the layer, so only the mean of many is a prediction. A state's shares are as the DFT code divides it among the atoms, and another division would give other shares.", "zero_of_the_shifts": "The blank only adds HfO₂ to HfO₂, which should shift nothing, yet its vacuum step lies 0.26 ± 0.05 V from that of the stack with no layer, for an unknown cause. So the zero of these shifts is unsure by about that much, and those from the blank were mostly more negative than the measured ones.", "threshold_shift_of_all_cells_V": {"mean": -1.664, "standard_error": 0.115, "cells": 126, "mean_from_the_stack_with_no_layer": -1.396}, "r2SCAN": {"vacuum_step_hafnia_less_silica_eV": 0.059, "slab_gap_eV": 3.513, "highest_filled_state_shares": {"O": 0.95, "Si": 0.0, "Hf": 0.05, "Rb": 0.0, "Nb": 0.0}, "lowest_empty_state_shares": {"O": 0.39, "Si": 0.02, "Hf": 0.0, "Rb": 0.03, "Nb": 0.55}, "threshold_shift_V": -1.629, "largest_force_left_eV_per_angstrom": 0.724, "dopants": {"Nb": {"effective_coordination_number": 3.82, "oxygen_bond_angstrom": 1.851, "share_of_its_oxygens_on_Si": 0.62, "share_of_its_oxygens_on_Hf": 0.25}, "Rb": {"effective_coordination_number": 5.14, "oxygen_bond_angstrom": 2.906, "share_of_its_oxygens_on_Si": 0.54, "share_of_its_oxygens_on_Hf": 0.5}}, "Si_O_Si_bridges": 44, "oxygens_on_one_Si": 9, "O_O_bonds": 0}, "structure_from_the_learned_potentials": {"cell_angstrom": [10.5, 10.5, 30.0], "elements": "O Si Si O O Si Si O O Si O O O O O O Si Si O O O O O Si O O O O O Si O O Si Si Si O O O O O Si O Si O O Si O Si O O O O O O Si Si Si O Si O Si O O O O O Si Si Si O O O O O O O Hf O O Hf Hf O Hf O Hf O O Hf O O O Hf O O Hf O Hf O O Hf O O O O Hf O O O Hf Hf O O O Hf O Hf O Hf O O O Hf O Hf O Hf O O O Hf O O Hf O O Hf O Hf O O O Hf O O Rb Rb Rb Rb O O O Rb O Nb O O Rb Nb O O", "tags": "0111011010010010000011001111000001011000110100110100011000110100110110001221211212112121121222211112112222122112222121112112211212111221221121221111111111111111", "positions_angstrom": [[3.617, 1.126, 7.602], [0.644, 0.967, 11.657], [8.193, 1.041, 12.074], [8.115, 1.02, 10.44], [2.63, 7.328, 5.775], [6.849, 6.56, 11.947], [2.875, 1.794, 13.451], [6.095, 4.151, 6.012], [7.392, 7.381, 13.225], [1.507, 3.139, 6.398], [9.418, 0.23, 6.229], [1.736, 7.932, 10.205], [2.141, 4.634, 6.159], [0.182, 6.115, 6.221], [6.139, 3.092, 10.43], [10.441, 2.784, 6.065], [6.279, 2.517, 6.202], [1.749, 6.162, 6.551], [7.219, 9.412, 7.08], [8.988, 1.961, 8.152], [3.821, 0.774, 12.468], [9.755, 0.615, 12.464], [2.459, 2.173, 5.501], [8.832, 9.543, 7.181], [6.665, 4.964, 12.222], [4.063, 9.323, 10.586], [0.075, 5.962, 11.056], [1.864, 6.998, 12.709], [9.32, 8.074, 6.785], [2.61, 7.685, 8.87], [4.846, 8.746, 6.542], [6.202, 2.205, 7.801], [6.778, 5.261, 7.002], [1.936, 0.888, 16.328], [9.443, 6.507, 7.157], [0.158, 1.344, 10.148], [7.745, 2.568, 12.427], [1.699, 2.822, 7.992], [9.465, 6.393, 8.788], [7.808, 2.2, 5.75], [0.917, 7.332, 11.508], [5.415, 7.185, 11.454], [3.26, 8.761, 6.318], [8.59, 4.31, 10.519], [5.09, 1.649, 5.485], [9.194, 1.832, 6.527], [3.103, 1.434, 10.039], [3.241, 0.169, 11.072], [9.324, 9.931, 8.68], [7.97, 6.787, 10.81], [3.969, 6.852, 9.184], [2.619, 8.9, 7.796], [6.53, 4.688, 8.502], [1.709, 10.239, 11.476], [7.318, 3.72, 11.36], [3.077, 2.262, 8.629], [6.088, 8.315, 7.448], [6.265, 6.781, 6.958], [9.18, 5.827, 10.258], [1.481, 2.07, 12.51], [3.602, 1.123, 5.971], [3.531, 3.162, 13.819], [8.343, 5.433, 6.658], [1.749, 6.509, 8.158], [7.41, 10.21, 12.548], [2.424, 9.957, 16.935], [5.746, 3.326, 8.879], [9.296, 0.925, 9.344], [4.863, 7.941, 10.132], [5.972, 8.356, 9.08], [3.092, 10.142, 5.468], [4.138, 3.494, 8.729], [3.926, 0.885, 18.823], [0.296, 7.938, 22.508], [0.345, 9.689, 24.463], [9.443, 9.685, 20.59], [1.711, 9.687, 22.988], [8.085, 2.574, 17.051], [6.672, 0.908, 18.919], [6.96, 2.68, 23.007], [0.055, 7.933, 20.4], [5.548, 0.935, 22.518], [7.967, 2.746, 19.126], [4.192, 6.181, 20.682], [9.551, 4.431, 24.099], [1.407, 4.533, 18.786], [8.403, 9.685, 24.529], [0.077, 4.442, 20.338], [2.521, 2.265, 16.958], [8.071, 4.43, 22.72], [4.175, 2.684, 20.539], [6.96, 6.181, 23.006], [3.146, 9.685, 24.523], [8.405, 6.184, 24.528], [1.71, 2.686, 22.986], [6.702, 9.65, 20.842], [5.3, 7.95, 20.364], [1.465, 2.741, 20.78], [9.191, 0.958, 18.8], [6.963, 9.682, 23.002], [3.884, 4.482, 18.773], [1.418, 7.856, 18.901], [5.59, 2.68, 24.479], [5.544, 4.43, 22.52], [1.709, 6.187, 22.988], [2.826, 7.937, 22.704], [9.436, 6.186, 20.734], [8.074, 7.932, 22.715], [9.55, 7.933, 24.098], [5.291, 4.405, 20.354], [6.704, 6.193, 20.885], [5.545, 7.926, 22.52], [8.404, 2.68, 24.532], [9.552, 0.934, 24.097], [5.59, 6.179, 24.479], [2.681, 9.687, 19.125], [0.294, 4.436, 22.507], [5.295, 0.926, 20.374], [1.414, 0.915, 18.964], [9.155, 7.854, 18.844], [0.347, 2.686, 24.464], [2.716, 2.661, 19.045], [6.67, 7.918, 18.867], [4.293, 4.434, 24.101], [5.589, 9.683, 24.47], [2.749, 6.175, 19.285], [1.47, 6.164, 20.866], [2.828, 0.935, 22.702], [3.892, 7.888, 18.763], [4.293, 7.933, 24.101], [6.664, 4.501, 18.874], [8.125, 9.867, 17.037], [0.043, 0.962, 20.381], [2.824, 4.439, 22.705], [0.346, 6.184, 24.465], [7.986, 9.68, 19.149], [0.299, 0.94, 22.507], [4.294, 0.933, 24.099], [1.458, 9.644, 20.831], [9.434, 2.72, 20.577], [8.076, 0.933, 22.712], [7.971, 6.187, 19.324], [3.147, 2.686, 24.515], [3.147, 6.188, 24.52], [1.157, 4.114, 15.652], [5.358, 9.828, 16.826], [3.139, 4.712, 11.569], [0.141, 8.167, 16.628], [0.297, 0.997, 16.165], [9.413, 8.979, 14.514], [2.476, 0.837, 14.718], [3.307, 8.741, 14.008], [9.146, 4.544, 18.825], [8.853, 0.989, 16.393], [4.173, 9.653, 20.586], [8.122, 1.141, 14.782], [5.928, 3.25, 15.412], [8.709, 8.815, 12.97], [6.692, 2.713, 20.826], [10.136, 8.348, 11.832]]}, "structure_after_r2SCAN": {"cell_angstrom": [10.5, 10.5, 30.0], "elements": "O Si Si O O Si Si O O Si O O O O O O Si Si O O O O O Si O O O O O Si O O Si Si Si O O O O O Si O Si O O Si O Si O O O O O O Si Si Si O Si O Si O O O O O Si Si Si O O O O O O O Hf O O Hf Hf O Hf O Hf O O Hf O O O Hf O O Hf O Hf O O Hf O O O O Hf O O O Hf Hf O O O Hf O Hf O Hf O O O Hf O Hf O Hf O O O Hf O O Hf O O Hf O Hf O O O Hf O O Rb Rb Rb Rb O O O Rb O Nb O O Rb Nb O O", "tags": "0111011010010010000011001111000001011000110100110100011000110100110110001221211212112121121222211112112222122112222121112112211212111221221121221111111111111111", "positions_angstrom": [[3.617, 1.126, 7.602], [0.803, 1.026, 11.576], [8.417, 1.125, 12.447], [8.329, 1.099, 10.652], [2.63, 7.328, 5.775], [6.814, 6.51, 11.935], [3.087, 1.882, 13.267], [6.095, 4.151, 6.012], [7.316, 7.298, 13.246], [1.507, 3.139, 6.398], [9.418, 0.23, 6.229], [1.757, 7.935, 10.2], [2.141, 4.634, 6.159], [0.182, 6.115, 6.221], [6.18, 3.028, 10.395], [10.441, 2.784, 6.065], [6.279, 2.517, 6.202], [1.749, 6.162, 6.551], [7.219, 9.412, 7.08], [8.988, 1.961, 8.152], [4.013, 0.775, 12.36], [10.024, 0.71, 12.503], [2.459, 2.173, 5.501], [8.832, 9.543, 7.181], [6.625, 4.931, 12.12], [4.1, 9.304, 10.546], [0.083, 5.989, 11.065], [1.813, 7.098, 12.736], [9.32, 8.074, 6.785], [2.61, 7.685, 8.87], [4.846, 8.746, 6.542], [6.202, 2.205, 7.801], [6.778, 5.261, 7.002], [2.12, 0.972, 16.075], [9.443, 6.507, 7.157], [0.296, 1.306, 10.047], [7.82, 2.672, 12.463], [1.699, 2.822, 7.992], [9.465, 6.393, 8.788], [7.808, 2.2, 5.75], [0.899, 7.389, 11.498], [5.399, 7.16, 11.435], [3.26, 8.761, 6.318], [8.6, 4.327, 10.477], [5.09, 1.649, 5.485], [9.194, 1.832, 6.527], [3.168, 1.423, 10.001], [3.338, 0.172, 11.028], [9.324, 9.931, 8.68], [7.985, 6.809, 10.847], [3.969, 6.852, 9.184], [2.619, 8.9, 7.796], [6.53, 4.688, 8.502], [1.828, 10.25, 11.47], [7.347, 3.682, 11.324], [3.077, 2.262, 8.629], [6.088, 8.315, 7.448], [6.265, 6.781, 6.958], [9.19, 5.838, 10.268], [1.728, 2.178, 12.291], [3.602, 1.123, 5.971], [3.831, 3.21, 13.603], [8.343, 5.433, 6.658], [1.749, 6.509, 8.158], [7.566, 10.174, 12.504], [2.649, 10.032, 16.639], [5.746, 3.326, 8.879], [9.323, 0.937, 9.407], [4.87, 7.923, 10.122], [5.972, 8.356, 9.08], [3.092, 10.142, 5.468], [4.138, 3.494, 8.729], [4.177, 0.956, 18.474], [0.538, 7.983, 22.154], [0.586, 9.735, 24.108], [9.669, 9.722, 20.234], [1.952, 9.733, 22.634], [8.319, 2.565, 16.616], [6.912, 0.974, 18.56], [7.201, 2.726, 22.652], [0.302, 7.978, 20.042], [5.79, 0.981, 22.164], [8.202, 2.758, 18.765], [4.433, 6.224, 20.337], [9.793, 4.477, 23.744], [1.668, 4.568, 18.479], [8.645, 9.73, 24.174], [0.313, 4.485, 20.005], [2.667, 2.376, 16.666], [8.312, 4.476, 22.365], [4.417, 2.747, 20.216], [7.201, 6.227, 22.652], [3.388, 9.731, 24.168], [8.647, 6.23, 24.174], [1.952, 2.732, 22.631], [6.943, 9.702, 20.47], [5.55, 7.995, 20.017], [1.685, 2.785, 20.44], [9.437, 0.98, 18.406], [7.204, 9.728, 22.647], [4.158, 4.526, 18.409], [1.684, 7.905, 18.559], [5.831, 2.726, 24.124], [5.786, 4.476, 22.166], [1.951, 6.233, 22.633], [3.067, 7.983, 22.35], [9.664, 6.224, 20.354], [8.316, 7.978, 22.36], [9.791, 7.979, 23.744], [5.553, 4.455, 20.008], [6.946, 6.224, 20.501], [5.787, 7.972, 22.165], [8.646, 2.726, 24.177], [9.793, 0.98, 23.742], [5.832, 6.225, 24.124], [2.927, 9.736, 18.8], [0.536, 4.482, 22.152], [5.54, 0.981, 20.028], [1.661, 0.967, 18.635], [9.419, 7.905, 18.455], [0.588, 2.732, 24.109], [2.95, 2.713, 18.755], [6.924, 7.96, 18.512], [4.534, 4.48, 23.746], [5.83, 9.729, 24.115], [3.008, 6.226, 18.955], [1.699, 6.213, 20.506], [3.07, 0.981, 22.348], [4.157, 7.931, 18.408], [4.534, 7.979, 23.746], [6.924, 4.517, 18.494], [8.237, 9.944, 16.663], [0.273, 0.991, 20.033], [3.065, 4.485, 22.35], [0.587, 6.23, 24.11], [8.221, 9.712, 18.809], [0.54, 0.986, 22.152], [4.536, 0.979, 23.744], [1.685, 9.69, 20.472], [9.657, 2.759, 20.199], [8.318, 0.979, 22.357], [8.226, 6.233, 18.953], [3.389, 2.732, 24.16], [3.389, 6.233, 24.165], [0.444, 4.083, 16.077], [5.558, 9.744, 16.487], [3.042, 4.784, 11.552], [0.541, 8.128, 16.216], [0.462, 0.99, 15.931], [9.376, 8.874, 14.398], [2.624, 0.909, 14.49], [3.465, 8.765, 13.873], [9.421, 4.575, 18.415], [9.033, 0.968, 15.998], [4.418, 9.701, 20.233], [8.465, 1.099, 14.237], [5.425, 3.497, 15.952], [8.661, 8.686, 12.855], [6.942, 2.763, 20.455], [10.137, 8.422, 11.697]]}, "run_times": ["melt and quench of 2 cells with the learned potential PET-MAD, 64 runs (160 atoms): 2,134 to 6,205 s each on 4 vCPUs (AMD EPYC, Intel Xeon).", "r²SCAN relaxation, 126 runs (160 atoms): 122 to 906 s each on 16 vCPUs (AMD EPYC, Intel Xeon).", "HSE06 single point, 4 runs (160 atoms): 405 to 897 s each on 16 vCPUs (AMD EPYC, Intel Xeon)."]}